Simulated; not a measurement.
{"formula": "La6Al2Sn", "space_group": "Immm", "property": "orbital make-up of the electronic states", "method": {"name": "r²SCAN, with Löwdin's projections of the states", "program": "our DFT code", "known_error": "In our tests on 61 crystals, our DFT code and VASP agreed within 0.05 eV on a centre and 1 point on a share nine times in ten, but another choice of orbitals often changes a share by 10 to 60% of itself, and typically moves a centre by 0.1 eV, or by 0.3 for an early metal's d and 0.7 for a metal's p."}, "notes": ["Our DFT code projects the states on free atoms' orbitals, made orthogonal by Löwdin's method, and our own script averages over energy, so counts and shares are approximate.", "A shell's centre is the mean energy of the middle 80% of its filled states, over all its element's atoms, and its marks are the means around their 10% and 90% points. Its count includes its share of the bonds, so a formally empty shell has one too.", "Energies are from the Fermi level, and states are counted down to −12 eV, or −17 for La 5d, Al 3p, Sn 5s and Sn 5p. A shell may have gaps between its marks, so its centre is a mean and needn't be a level. Weight in a distant band can pull a mark far out, and the centre too.", "Densities of states are of both spins, and are converged to about 5%, except beside narrow peaks and in dips. Those at the Fermi level are averaged over about 0.1 eV, so beside a steep edge they take in its tail.", "The rest of the states lies in shells that aren't named, such as most elements' outer s, or in no orbital, as between the atoms. Most metals' empty p shells aren't projected on, so their neighbours' counts and shares take in part of that weight.", "The d shell of La is wide enough to take in part of the neighbours' states, so its weight in the filled states and at the Fermi level can be too high.", "The f shell of La is empty in the free atom, so its count is mixed in from other states, and its weight in the filled states and at the Fermi level depends much on the projection.", "These states are calculated without spin–orbit coupling, which would split Sn 5p."], "caution": "The crystal's structure or ground state is in some doubt; see the notes after the results.", "values": {"filled_shells": {"La 5d": {"electrons_per_atom": 2.1, "centre_eV": -1.14, "lower_mark_eV": -3.6, "upper_mark_eV": -0.2}, "La 4f": {"electrons_per_atom": 0.1, "centre_eV": -0.79, "lower_mark_eV": -2.5, "upper_mark_eV": -0.1}, "Al 3p": {"electrons_per_atom": 2.1, "centre_eV": -1.21, "lower_mark_eV": -3.4, "upper_mark_eV": -0.3}, "Sn 5s": {"electrons_per_atom": 1.4, "centre_eV": -7.08, "lower_mark_eV": -7.3, "upper_mark_eV": -6.1}, "Sn 5p": {"electrons_per_atom": 3.0, "centre_eV": -1.78, "lower_mark_eV": -2.5, "upper_mark_eV": -0.7}}, "states_at_the_fermi_level_per_eV_per_atom": 0.89, "mean_states_per_eV_per_atom_in_ranges_from_the_fermi_level": {"−1.5 to 0 eV": 1.08, "−0.3 to 0 eV": 1.06, "0 to 0.3 eV": 1.13, "0 to 1.5 eV": 1.34}, "shares_at_the_fermi_level_percent": {"La 5d": 72, "Al 3p": 10, "La 4f": 6, "Sn 5p": 3, "the rest": 8}, "states_at_the_fermi_level_per_eV_per_atom_of_its_element": {"La 5d": 0.97, "La 4f": 0.085, "Al 3p": 0.41, "Sn 5s": 0.02, "Sn 5p": 0.23}}, "structure": {"cell": {"a": 10.454, "b": 10.28, "c": 11.128}, "sites": [["La", "8l", 0, 0.2114, 0.1746], ["La", "8m", 0.2987, 0, 0.2412], ["La", "8n", 0.318, 0.2735, 0], ["Al", "4e", 0.1298, 0, 0], ["Al", "4i", 0, 0, 0.3816], ["Sn", "2b", 0, 0.5, 0.5], ["Sn", "2d", 0.5, 0, 0.5]], "relaxed_in": "r²SCAN", "starting_structure": "a calculated one from the Alexandria database"}, "ground_state": {"method": "r²SCAN", "program": "our DFT code", "energy_above_hull_meV_per_atom": 72, "magnetic_order": "ferromagnetic", "kind_of_order_is_decided_in_this_method": false}, "notes_on_the_results": {"notes": ["Within 1.5 eV of the Fermi level the density of states, per eV and atom and averaged over about 0.1 eV, is highest (2.15) at the upper end of that range. Within 1.5 eV of the Fermi level it is lowest (0.76) at −1.15 eV.", "The remaining notes are on the crystal's structure and ground state.", "The magnetic order is undecided, since the lowest states are too close to rank with confidence. DFT often gives a metal weak moments that the real one lacks, so this one's may not be real."]}, "run_times": {"this_property": ["Our DFT code, r²SCAN single point with density of states (18 atoms, 5×5×5 k-mesh, 9×9×9 k-mesh for the density of states, spin-polarised): 6.8 min on 16 vCPUs (Intel Xeon)."]}}